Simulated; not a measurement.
{"formula": "Hf4Mn2In5", "space_group": "P2/m", "property": "magnetic moments under pressure", "method": {"name": "r²SCAN, from cells of slightly less and more volume with the shape and atoms relaxed, at 0 K", "program": "dft", "known_error": "In our tests of r²SCAN on three strongly magnetic metals, the net moment's fall with pressure was within 12% of the measured one in two of them, but three times too small in YFe₂, and in 29 crystals whose d ln m/d ln V was 1 or more, another meta-GGA found no magnetic order in half, and typically differed by a factor of two in the rest."}, "notes": ["The values leave out spin–orbit coupling.", "The remaining notes are on the crystal's structure and ground state.", "r²SCAN can give a metal moments that are too large, or that the real one lacks, and can choose the wrong order."], "structure": {"cell": {"a": 7.584, "b": 3.267, "c": 9.178, "beta": 94.71}, "sites": [["Hf", "2m", 0.2877, 0, 0.5664], ["Hf", "2m", 0.312, 0, 0.1472], ["Mn", "2n", 0.426, 0.5, 0.3696], ["In", "1b", 0, 0.5, 0], ["In", "2n", 0.0452, 0.5, 0.3322], ["In", "2n", 0.3469, 0.5, 0.8595]], "relaxed_in": "r²SCAN", "starting_structure": "a calculated one, made by putting other elements into a structure from the Materials Project or the Crystallography Open Database and relaxing it with the learned potential PET-OMat"}, "values": {"log_moment_slope_with_log_volume": 1.32, "hydrostatic_bulk_modulus_GPa": 90.8}, "ground_state": {"method": "r²SCAN", "program": "dft", "energy_above_hull_meV_per_atom": 30, "magnetic_order": "ferromagnetic"}, "notes_on_the_results": {"notes": ["With 2% less and more volume (steps of 0.02 in ln V), and the shape and atoms relaxed, in the same magnetic order, the pressure changes by +1.90 and −1.73 GPa, which is a bulk modulus of 90.8 GPa. Each 1% of volume changes a by 0.39%, b by 0.34% and c by 0.26%, and the angles too.", "The integral of the spin density's size, which is 0.70 μB per atom, changes by −2.73% when squeezed and by +2.57% when stretched, so d ln m/d ln V is 1.32. The net moment changes by −0.087 and +0.074 μB per formula unit."]}, "run_times": {"this_property": ["r²SCAN relaxation in a fixed cell, 7 runs (11 atoms, 400 k-points, spin-polarised): from 47 s (3 steps) to 2.7 min (4 steps) on 16 vCPUs, summing to 13 min."]}}